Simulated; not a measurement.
{"formula": "Tl3TeBr7", "space_group": "Cm", "property": "relaxed structure and formation energy", "method": {"name": "r²SCAN+rVV10", "program": "our DFT code"}, "notes": ["The values with spin–orbit coupling rest on a further run, with no atom moved. All the others leave it out. In our tests on six compounds, our DFT code and VASP differed by 0.01 eV per atom on average in the coupling's effect on the formation energy.", "The hull is built from a list of measured and predicted phases of these elements, in the same method. Most of those were relaxed by a learned potential and then loosely by DFT, which in a few left the potential's cell as it was.", "Without spin–orbit coupling, which lowers free atoms of Tl, Pb, Bi and Po, the cohesive energy is too high.", "A label such as Tl1 counts that element's sites, in the structure's order.", "The formation energy is relative to hcp Tl, trigonal Te and solid Br₂.", "Our list of phases has no other structure of this formula, so none was compared.", "Without spin–orbit coupling, the gap in r²SCAN+rVV10 of a halide of Tl or Pb is typically about 10% too narrow.", "With spin–orbit coupling a gap in r²SCAN+rVV10 is usually too narrow, so it needn't be nearer the real one than the gap without."], "caution": "Some of these results are doubtful; see the notes after them.", "structure": {"cell": {"a": 11.548, "b": 9.513, "c": 8.696, "beta": 123.51}, "sites": [["Tl", "2a", 0, 0, 0], ["Tl", "4b", 0.0141, 0.3002, 0.5669], ["Te", "2a", 0.5072, 0, 0.059], ["Br", "2a", 0.3229, 0, 0.1587], ["Br", "2a", 0.7025, 0, 0.9747], ["Br", "2a", 0.9913, 0, 0.636], ["Br", "4b", 0.1478, 0.2884, 0.3034], ["Br", "4b", 0.353, 0.1959, 0.7912]], "relaxed_in": "r²SCAN+rVV10", "before_relaxation": {"source": "a calculated one from the Alexandria database", "space_group": "Cm", "cell": {"a": 11.717, "b": 10.239, "c": 8.606, "beta": 119.73}, "sites": [["Tl", "2a", 0, 0, 0], ["Tl", "4b", 0.0185, 0.2796, 0.5544], ["Te", "2a", 0.4956, 0, 0.0313], ["Br", "2a", 0.3324, 0, 0.1729], ["Br", "2a", 0.6698, 0, 0.9006], ["Br", "2a", 0.98, 0, 0.6343], ["Br", "4b", 0.1402, 0.3051, 0.2613], ["Br", "4b", 0.3493, 0.1912, 0.7842]]}}, "values": {"formation_energy_eV_per_atom": -0.663, "energy_above_hull_meV_per_atom": 73, "cohesive_energy_eV_per_atom": 2.48, "band_gap_eV": 1.85, "gap_is_direct": true, "least_direct_gap_eV": 1.85, "density_g_per_cm3": 5.42, "volume_Å3_per_atom": 36.2, "magnetic_order": "none", "formation_energy_with_spin_orbit_eV_per_atom": -0.613, "band_gap_with_spin_orbit_eV": 1.73, "least_direct_gap_with_spin_orbit_eV": 1.76, "dimensions_of_bonding": 3, "is_polar": true, "nearest_neighbours_Å": {"Te–Br": 2.71, "Tl–Br": 2.96}, "neighbours": {"Tl1": "7 Br at 3.11 to 3.53 Å", "Tl2": "7 Br (1 at 2.96 and 6 at 3.36 to 3.63 Å)", "Te": "6 Br at 2.71 to 2.74 Å [TeBr₆ octahedron, angles 86 to 96°]", "Br1, Br2, Br4 and Br5": "1 Te at 2.71 to 2.74 Å and 3 Tl at 3.18 to 3.63 Å", "Br3": "3 Tl (2 at 2.96 and 1 at 3.11 Å)"}, "shortest_distances_of_other_pairs_Å": {"Tl–Tl": 3.8}, "lowest_mixture_of_other_formulas": [{"formula": "Tl2TeBr6", "space_group": "P2_1/c", "share_of_atoms": 0.818, "formation_energy_eV_per_atom": -0.688, "structure_is_by_analogy": true}, {"formula": "TlBr", "space_group": "Pm-3m", "share_of_atoms": 0.182, "formation_energy_eV_per_atom": -0.954, "structure_is_from": "the Materials Project"}], "energy_above_that_mixture_meV_per_atom": 73}, "notes_on_the_results": {"notes": ["DFT reaches this structure both by itself and after a learned potential has taken the relaxation's first steps. No distortion of lower symmetry was looked for, except any that an order of spins or orbitals brings, so the crystal may be unstable against one.", "The crystal's relaxation moved far from the starting structure.", "Through its 7 Br, each Tl shares edges with 6 Tl and 2 Te, and corners with 2 Tl and 2 Te. Through its 6 Br, Te shares edges with 6 Tl, and corners with 6 Tl.", "The Tl₂TeBr₆ in the mixture lies 5 meV per atom below a measured form, which is in space group P4/mnc (COD 1533512).", "No moments survive from a start with parallel spins.", "The band gap is direct, at Γ."], "on_the_method": {"known_error": "On compounds with a large volume per atom in our tests, it missed measured formation enthalpies by 0.06 eV per atom and volumes by 1.7% on average. Its competing phases and elements may have used any of our builds. Put on one zero, their energies agreed within 0.13 meV per atom in nine of ten, but about one magnetic run in fifty ended in another state."}}, "run_times": {"relaxation_and_ground_state": ["The learned potential PET-MAD, first guess at the structure, which DFT may not use (11 atoms): 13 s on 4 vCPUs (Intel Xeon).", "Our DFT code, r²SCAN+rVV10 single point, 3 runs (11 atoms): from 20 s (18 k-points) to 25 s (24 k-points, spin-polarised) on 4 vCPUs (Intel Xeon), summing to 69 s.", "Our DFT code, r²SCAN+rVV10 relaxation, 3 runs (11 atoms): from 15 s (24 k-points, 7 steps) to 29 s (100 k-points, 5 steps) on 16 vCPUs (Intel Xeon), summing to 59 s.", "Our DFT code, r²SCAN+rVV10 relaxation (11 atoms, 18 k-points, 5 steps): 27 s on 4 vCPUs (Intel Xeon).", "Our DFT code, r²SCAN+rVV10 single point with band energies (11 atoms, 24 k-points, bands at 61 k-points): 10 s on 16 vCPUs (Intel Xeon).", "Our DFT code, r²SCAN+rVV10 single point with band energies (11 atoms, 24 k-points, bands at 5 k-points): 24 s on 4 vCPUs (Intel Xeon).", "Our DFT code, r²SCAN+rVV10+SOC single point with band energies, 2 runs (11 atoms, 18 k-points): 10 s (bands at 8 k-points) and 12 s (with a search for the band edges over many further k-points) on 16 vCPUs (Intel Xeon).", "Together these used 33 vCPU-minutes."]}}